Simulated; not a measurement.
{"formula": "CsBeMnSe3", "space_group": "Cmcm", "property": "plasma frequency and Fermi velocity", "method": {"name": "r²SCAN+rVV10", "program": "The DFT code and BoltzTraP2 26.3.1", "known_error": "In our tests on 28 metals, its plasma frequencies missed the measured ones by 13% in the median and were mostly too high, most of all in the magnets Fe and FeSn, at 1.7 and 2.6 times the measured."}, "notes": ["BoltzTraP2 interpolated the bands from 898 irreducible k-points. The sums over the Fermi surface are at 300 K, without spin–orbit coupling. The plasma frequency is Drude's, unscreened. All electrons are taken to have one mean free path λ, which isn't calculated. Correlations that make electrons heavier are left out.", "These are the figures of the magnetic order that is given, and can change much with that order.", "The remaining notes are on the crystal's structure and ground state.", "Without a U, r²SCAN+rVV10 can turn an insulating sulfide or selenide with moments into a metal, as r²SCAN did GaV₄S₈ in our tests, though most such metals had no gap in HSE06 either.", "r²SCAN+rVV10 can give a metal moments that are too large, or that the real one lacks, and can choose the wrong order."], "caution": "The crystal's structure or ground state is in some doubt; see the notes after the results.", "structure": {"cell": {"a": 3.746, "b": 15.764, "c": 10.144}, "sites": [["Cs", "4c", 0, 0.2626, 0.25], ["Be", "4c", 0, 0.5367, 0.25], ["Mn", "4a", 0, 0, 0], ["Se", "4c", 0, 0.954, 0.25], ["Se", "8f", 0, 0.3936, 0.5588]], "relaxed_in": "r²SCAN+rVV10", "starting_structure": "a calculated one from the Open Quantum Materials Database"}, "values": {"plasma_frequency_eV": 1.92, "rms_fermi_velocity_1e5_m_per_s": 3.07, "resistivity_times_mean_free_path_1e-16_ohm_m2": 48.9, "lowest_plasma_frequency_eV": 0.47, "highest_plasma_frequency_eV": 2.5, "resistivity_times_mean_free_path_along_best_axis_1e-16_ohm_m2": 31.7, "resistivity_times_mean_free_path_along_worst_axis_1e-16_ohm_m2": 384, "spin_polarisation_of_current_percent": 100}, "ground_state": {"method": "r²SCAN+rVV10", "program": "dft", "energy_above_hull_meV_per_atom": 35, "magnetic_order": "ferromagnetic", "kind_of_order_is_decided_in_this_method": false}, "notes_on_the_results": {"notes": ["The plasma frequency is 2.50 eV along c, 2.16 along a and 0.47 along b, with a root mean square of 1.92.", "The resistivity times λ is 31.7 × 10⁻¹⁶ Ω m² along a, 36.7 along c and 384 along b, with a harmonic mean of 48.9.", "The mean plasma frequency is 1.92 eV for the majority spin and 0.00 eV for the minority spin, which add in squares. In these sums the two spins have 0.38 and 0.00 states per eV and atom. With one relaxation time, the current's spin polarisation is 100%, in favour of the majority spin.", "The remaining notes are on the crystal's structure and ground state.", "The magnetic order is undecided, since the lowest states are too close to rank with confidence."]}, "run_times": {"this_property": ["r²SCAN+rVV10 single point with band energies, 8 runs (12 atoms, 320 k-points, spin-polarised): from 37 s (bands at 64 k-points) to 1.9 min (bands at 449 k-points) on 16 vCPUs, summing to 8.3 min.", "BoltzTraP2, band interpolation and Boltzmann transport, 4 runs (12 atoms, 4 bands): from 3 s (64 irreducible k-points) to 5 s (898 irreducible k-points) on 4 vCPUs (AMD EPYC), summing to 14 s.", "Together these used 2.2 vCPU-hours."]}}